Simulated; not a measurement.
{"formula": "BP", "space_group": "F-43m", "property": "a dopant's or impurity's charge states, levels and formation energy", "of": {"defect": "Co on B's site"}, "series": ["Guests on B's site in BP (F-43m)", "Co on B's site in different crystals"], "results": {"r²SCAN": {"method": {"name": "r²SCAN supercell at one k-point, searched from several starting structures in PBEsol, corrected for its size, and set against HSE06's band edges, with the energies of the states that are stable or nearly so from a larger supercell of 128 atoms at four k-points", "program": "VASP 6.6.1 for the supercells and the alignment of the band edges, and our DFT code for the host's permittivities, gap in HSE06 and competing phases, with our own scripts for the search, the relaxations and the size correction", "known_error": "As it's run here, against 45 measured levels of 3d metals on a site (19 in Si or Ge), this method was 0.21 eV off on average, or 17% of the gap (101% at worst), and mostly too high, where guessing mid-gap is 24% off. Any that it didn't find in the gap (8) count as at its edge. That missed our pass mark, since it often mistook the change from one guest to another. As it's run here, 30 levels of 3d metals were 0.19 eV from measured ones on average, or 22% of their mean depth, and mostly too high. Any that it didn't find in the gap (1) count as at its edge. The tests of the method as it's run here weren't blind: the calculation, and our rules for which values count, were refined after results on those cases had been seen, though nothing was fitted to them. With earlier builds and no larger supercell, a blind test passed our mark on 28 levels of Ti to Cu, nearly all in tetrahedral semiconductors, whose depths were 0.18 eV from measured ones on average (21% of the mean depth), though both in gaps of over 3.5 eV were 0.8 eV too high. Formation energies were checked only for 8 interstitial 3d metals in Si, and were 0.43 eV (16%) from measured ones on average, and mostly too low.", "formation_energies": "They are VASP's, all shifted by under 0.01 eV, which is our DFT code's difference from it on single points at a charge of 0, each with its own elements. That is because VASP's PAW files here are lighter."}, "values": {"host_band_gap_in_HSE06_eV": 1.96, "stable_charges": [1, 0, -1], "transition_levels": [{"charges": "+1/0", "above_valence_band_eV": 0.58, "below_conduction_band_eV": 1.38}, {"charges": "0/-1", "above_valence_band_eV": 1.22, "below_conduction_band_eV": 0.74}], "formation_energy_with_fermi_level_at_valence_band_top_eV": {"+2": 2.14, "+1": 2.12, "0": 2.7, "-1": 3.92, "-2": 6.69}, "formation_energy_with_fermi_level_in_mid_gap_eV": 2.7, "growth_for_these_energies": {"favours_the_defect": "most", "chemical_potentials_from_elements_at_0_K_eV": {"Co": -0.38, "B": -0.31}, "in_equilibrium_with": ["solid CoP from the Materials Project"]}, "unpaired_electrons": {"+1": 1, "0": 2, "-1": null}, "capture_of_a_carrier": {"check_of_the_relaxation_energy": {"method": "r²SCAN in VASP, on its own structures, corrected for each cell's size", "in_the_first_supercell_at_one_k_point_eV": 0.12, "in_128_atoms_with_four_k_points_eV": 0.07, "note": "With those four the defect's level is a partly filled band, which can hide a real Jahn–Teller distortion, so that cell's value may itself be too low."}, "charge_before": -1, "captures": "hole", "zero_phonon_line_eV": 1.22, "relaxation_energy_eV": 0.12, "mean_phonon_energy_meV": 76, "huang_rhys_factor": 1.5, "classical_barrier_to_nonradiative_capture_eV": 2.61, "emission_peak_if_radiative_eV": 1.1, "emission_width_at_300_K_eV": 0.23}}, "bader_charges": {"method": "Bader's partition of r²SCAN's density in our DFT code, on VASP's structures and spins, in units of e. They are usually much smaller than formal charges.", "by_the_cell's_charge": {"+1": {"guest": 0.16, "atom_that_it_replaces": 0.67, "nearest_neighbours": [{"element": "P", "count": 4, "mean_charge": -0.58, "in_the_perfect_crystal": -0.67}]}, "0": {"guest": 0.19, "atom_that_it_replaces": 0.67, "nearest_neighbours": [{"element": "P", "count": 4, "mean_charge": -0.58, "in_the_perfect_crystal": -0.67}]}, "−1": {"guest": 0.24, "atom_that_it_replaces": 0.67, "nearest_neighbours": [{"element": "P", "count": 4, "mean_charge": -0.58, "in_the_perfect_crystal": -0.67}]}}}, "second_code": {"method": "Our DFT code repeated the stable states in r²SCAN as single points on VASP's structures and spins, with its own PAW files and its own energies of the elements. It then searched each for a lower electronic state, with the spin free and the atoms held. The structures, the band edges, any change in a larger supercell and any hydrogen-like estimate are taken from the first calculation, so those aren't checked.", "levels_above_valence_band": {"(+1/0)": {"VASP_eV": 0.58, "dft_eV": 0.57, "difference_as_percent_of_the_gap": -0.5}, "(0/−1)": {"VASP_eV": 1.22, "dft_eV": 1.2, "difference_as_percent_of_the_gap": -1.1}}, "formation_energy_from_the_elements_in_mid_gap": {"VASP_eV": 2.63, "dft_eV": 2.63, "difference_as_percent": -0.2}, "search_by_charge": {"+1": "It found no state more than 0.05 eV lower.", "0": "It found no state more than 0.05 eV lower.", "−1": "It found no state more than 0.05 eV lower."}}}, "HSE06": {"method": {"name": "HSE06 supercell at one k-point, with the atoms relaxed from where r²SCAN left them after a search in PBEsol, and corrected for its size, with r²SCAN's changes of energy in a larger supercell of 128 atoms at four k-points", "program": "Our DFT code, after the semilocal runs in VASP 6.6.1, with our own scripts for the search, the relaxations and the size correction", "known_error": "As it's run here, against 45 measured levels of 3d metals on a site (19 in Si or Ge), this method was 0.18 eV off on average, or 16% of the gap (101% at worst), where guessing mid-gap is 24% off. Any that it didn't find in the gap (7) count as at its edge. That missed our pass mark, since it often mistook the change from one guest to another. As it's run here, 30 levels of 3d metals were 0.18 eV from measured ones on average, or 21% of their mean depth. Any that it didn't find in the gap (5) count as at its edge. The tests of the method as it's run here weren't blind: the calculation, and our rules for which values count, were refined after results on those cases had been seen, though nothing was fitted to them."}, "values": {"host_band_gap_eV": 1.96, "stable_charges": [1, 0, -1], "transition_levels": [{"charges": "+1/0", "above_valence_band_eV": 0.27, "below_conduction_band_eV": 1.69}, {"charges": "0/-1", "above_valence_band_eV": 0.88, "below_conduction_band_eV": 1.08}], "capture_of_a_carrier": {"check_of_the_relaxation_energy": {"method": "r²SCAN in VASP, on its own structures, corrected for each cell's size", "in_the_first_supercell_at_one_k_point_eV": 0.13, "in_128_atoms_with_four_k_points_eV": 0.08, "note": "With those four the defect's level is a partly filled band, which can hide a real Jahn–Teller distortion, so that cell's value may itself be too low."}, "charge_before": 0, "captures": "electron", "zero_phonon_line_eV": 1.08, "relaxation_energy_eV": 0.13, "mean_phonon_energy_meV": 77, "huang_rhys_factor": 1.7, "classical_barrier_to_nonradiative_capture_eV": 1.76, "emission_peak_if_radiative_eV": 0.95, "emission_width_at_300_K_eV": 0.25}}}, "DD-RSH-CAM": {"method": {"name": "DD-RSH-CAM supercell at one k-point, with the atoms relaxed from where r²SCAN left them after a search in PBEsol, and corrected for its size, with r²SCAN's changes of energy in a larger supercell of 128 atoms at four k-points", "program": "Our DFT code, after the semilocal runs in VASP 6.6.1, with our own scripts for the search, the relaxations and the size correction", "known_error": "As it's run here, against 42 measured levels of 3d metals on a site (19 in Si or Ge), this method was 0.23 eV off on average, or 19% of the gap (89% at worst), where guessing mid-gap is 24% off. Any that it didn't find in the gap (7) count as at its edge. That missed our pass mark, since it often mistook the change from one guest to another. It gave no value for 3 more. As it's run here, 27 levels of 3d metals were 0.44 eV from measured ones on average, or 51% of their mean depth. We count that as a miss. Any that it didn't find in the gap (7) count as at its edge. It gave no value for 3 more, which may be the harder ones. The tests of the method as it's run here weren't blind: the calculation, and our rules for which values count, were refined after results on those cases had been seen, though nothing was fitted to them."}, "values": {"host_band_gap_eV": 1.95, "stable_charges": [1, 0, -1], "transition_levels": [{"charges": "+1/0", "above_valence_band_eV": 0.19, "below_conduction_band_eV": 1.76}, {"charges": "0/-1", "above_valence_band_eV": 0.74, "below_conduction_band_eV": 1.21}], "capture_of_a_carrier": {"check_of_the_relaxation_energy": {"method": "r²SCAN in VASP, on its own structures, corrected for each cell's size", "in_the_first_supercell_at_one_k_point_eV": 0.13, "in_128_atoms_with_four_k_points_eV": 0.08, "note": "With those four the defect's level is a partly filled band, which can hide a real Jahn–Teller distortion, so that cell's value may itself be too low."}, "charge_before": 0, "captures": "electron", "zero_phonon_line_eV": 1.21, "relaxation_energy_eV": 0.13, "mean_phonon_energy_meV": 82, "huang_rhys_factor": 1.6, "classical_barrier_to_nonradiative_capture_eV": 2.28, "emission_peak_if_radiative_eV": 1.08, "emission_width_at_300_K_eV": 0.25}}}}, "agreement": "The functionals r²SCAN, HSE06 and DD-RSH-CAM agree that this defect can turn positive (a donor level) or negative (an acceptor level), and that it is stable at a charge of +1, 0 and −1. A level counts here however deep it is, and needn't dope the crystal. Of the levels that can be compared, (0/−1) differs most: r²SCAN, HSE06 and DD-RSH-CAM put it 62%, 45% and 38% of the way up their gaps, and differ by 24% of the gap. These results aren't independent: the hybrids start from r²SCAN's structures and spins, or from each other's, and try no other charge, and r²SCAN takes HSE06's band edges.", "formation_energy_from_the_elements_in_mid_gap": {"about": "The guest comes from its element at 0 K, and any atom that it replaces returns to its own, so no compound limits their chemical potentials. The Fermi level is in the middle of HSE06's gap, and each method has its own lowest charge there. The elements have r²SCAN's structures and magnetic orders in each method, but for weak moments and moves worth under 0.05 eV, and any change that r²SCAN found in a larger supercell is added in each. Unless it's noted otherwise, the r²SCAN and rev-vdW-DF2 values are VASP's, shifted by our DFT code's difference from it on single points in r²SCAN. The HSE06 value comes from the same code and supercells as its levels, with no dispersion forces. The rev-vdW-DF2 value comes from single points in VASP on r²SCAN's structures and spins, at each charge within 0.5 eV of the lowest in r²SCAN. HSE06's and rev-vdW-DF2's formation energies haven't been checked against measurements. The charge in mid-gap is 0 in r²SCAN, −1 in HSE06, 0 in rev-vdW-DF2. HSE06's value rests on elemental Co, and a hybrid is poorly suited to a magnetic metal.", "r²SCAN": {"program": "VASP, shifted towards our DFT code", "charge": 0, "energy_eV": 2.63}, "HSE06": {"program": "our DFT code", "charge": -1, "energy_eV": 2.59, "by_charge_with_fermi_level_at_valence_band_top_eV": {"+1": 2.42, "0": 2.69, "−1": 3.57}}, "rev-vdW-DF2": {"program": "VASP, shifted towards our DFT code", "charge": 0, "energy_eV": 2.65}, "agreement": {"on_the_sign": "they agree", "spread_eV": 0.06, "spread_as_percent_of_the_mean_size": 2}}, "explaining_quantities": {"about": "These are for the first supercell, and the charges that came out stable, except those whose energy is only an estimate. Each functional relaxes from the last one's structure, and stops once it's predicted to gain under 8 meV more (16 in r²SCAN, after its first step), so distances may be a few hundredths of an Å off its own minimum, or still the last one's. One k-point can split bonds that should be equal, by as much as 6% for a soft centre in a narrow gap, and so a splitting of that size doesn't show a real distortion. A guest's move off its site may be false too. Orbitals are Kohn–Sham ones at the supercell's one k-point, which misses the band edges, and count from that functional's own valence-band top with no correction for the cell's charge, so they aren't transition levels. The nearest atoms needn't all be bonded.", "host_band_edges_on_r²SCAN's_structure_with_the_mean_potentials_aligned": {"r²SCAN": {"valence_band_top_eV": 0.0, "conduction_band_bottom_eV": 1.44}, "HSE06": {"valence_band_top_eV": -0.38, "conduction_band_bottom_eV": 1.58}}, "host_static_permittivity_in_r²SCAN_principal_values": [8.8, 8.8, 8.8], "r²SCAN": {"moments_and_shares": "within VASP's atomic spheres", "nearest_atoms_of_the_replaced_atom_Å": {"P": [1.96, 1.96, 1.97, 1.97]}, "by_charge": {"+1": {"no_atom_moved_in_this_functional": true, "nearest_atoms_Å": {"P": [2.09, 2.09, 2.1, 2.1]}, "guest_off_its_site_Å": 0.07, "largest_move_of_a_host_atom_Å": 0.17, "the_cell's_moment_μB": 1, "moment_on_the_guest_μB": 0.62, "highest_filled_orbital": {"eV": -0.31, "percent_on_the_guest": 40}, "lowest_empty_orbital": {"eV": 0.52, "percent_on_the_guest": 46}}, "0": {"nearest_atoms_Å": {"P": [2.09, 2.09, 2.09, 2.09]}, "guest_off_its_site_Å": 0.03, "largest_move_of_a_host_atom_Å": 0.14, "the_cell's_moment_μB": 2, "moment_on_the_guest_μB": 1.2, "highest_filled_orbital": {"eV": 0.27, "percent_on_the_guest": 41}, "lowest_empty_orbital": {"eV": 1.05, "percent_on_the_guest": 39}}, "-1": {"is_settled": false, "nearest_atoms_Å": {"P": [2.09, 2.09, 2.1, 2.1]}, "guest_off_its_site_Å": 0.02, "largest_move_of_a_host_atom_Å": 0.14, "the_cell's_moment_μB": 3, "moment_on_the_guest_μB": 1.67, "highest_filled_orbital": {"eV": 0.91, "percent_on_the_guest": 37}, "lowest_empty_orbital": {"eV": 1.57, "percent_on_the_guest": 69}}}}, "HSE06": {"moments_and_shares": "Hirshfeld's and Voronoi's, in our DFT code", "nearest_atoms_of_the_replaced_atom_Å": {"P": [1.96, 1.96, 1.97, 1.97]}, "by_charge": {"+1": {"nearest_atoms_Å": {"P": [2.13, 2.13, 2.13, 2.13]}, "guest_off_its_site_Å": 0.02, "largest_move_of_a_host_atom_Å": 0.18, "the_cell's_moment_μB": 1, "moment_on_the_guest_μB": 1.16, "highest_filled_orbital": {"eV": -0.43, "percent_on_the_guest": 18}, "lowest_empty_orbital": {"eV": 0.89, "percent_on_the_guest": 26}}, "0": {"nearest_atoms_Å": {"P": [2.11, 2.11, 2.12, 2.12]}, "guest_off_its_site_Å": 0.01, "largest_move_of_a_host_atom_Å": 0.16, "the_cell's_moment_μB": 2, "moment_on_the_guest_μB": 1.6, "highest_filled_orbital": {"eV": 0.08, "percent_on_the_guest": 20}, "lowest_empty_orbital": {"eV": 1.41, "percent_on_the_guest": 24}}, "-1": {"nearest_atoms_Å": {"P": [2.11, 2.12, 2.13, 2.13]}, "guest_off_its_site_Å": 0.02, "largest_move_of_a_host_atom_Å": 0.17, "the_cell's_moment_μB": 3, "moment_on_the_guest_μB": 2.03, "highest_filled_orbital": {"eV": 0.68, "percent_on_the_guest": 19}, "lowest_empty_orbital": {"eV": 2.49, "percent_on_the_guest": 38}}}}, "DD-RSH-CAM": {"moments_and_shares": "Hirshfeld's and Voronoi's, in our DFT code", "nearest_atoms_of_the_replaced_atom_Å": {"P": [1.96, 1.96, 1.97, 1.97]}, "by_charge": {"+1": {"nearest_atoms_Å": {"P": [2.19, 2.19, 2.19, 2.19]}, "guest_off_its_site_Å": 0.01, "largest_move_of_a_host_atom_Å": 0.23, "the_cell's_moment_μB": 1, "moment_on_the_guest_μB": 2.14, "highest_filled_orbital": {"eV": -0.4, "percent_on_the_guest": 6}, "lowest_empty_orbital": {"eV": 0.7, "percent_on_the_guest": 15}}, "0": {"nearest_atoms_Å": {"P": [2.15, 2.15, 2.17, 2.17]}, "guest_off_its_site_Å": 0.01, "largest_move_of_a_host_atom_Å": 0.2, "the_cell's_moment_μB": 2, "moment_on_the_guest_μB": 2.3, "highest_filled_orbital": {"eV": 0.03, "percent_on_the_guest": 15}, "lowest_empty_orbital": {"eV": 1.24, "percent_on_the_guest": 13}}, "-1": {"nearest_atoms_Å": {"P": [2.15, 2.15, 2.15, 2.15]}, "guest_off_its_site_Å": 0.0, "largest_move_of_a_host_atom_Å": 0.19, "the_cell's_moment_μB": 3, "moment_on_the_guest_μB": 2.47, "highest_filled_orbital": {"eV": 0.54, "percent_on_the_guest": 13}, "lowest_empty_orbital": {"eV": 2.59, "percent_on_the_guest": 2}}}}}, "structure": {"host": {"relaxed_in": "r²SCAN", "relaxed_by": "our DFT code", "cell": {"a": 4.536}, "sites": [["B", "4a", 0, 0, 0], ["P", "4c", 0.25, 0.25, 0.25]], "starting_structure": "a measured one from the Crystallography Open Database"}, "defect_in_r²SCAN": {"supercell_vectors_Å": [[-6.804, 0.0, 6.804], [0.0, 6.804, 6.804], [-6.804, 6.804, 0.0]], "the_16_nearest_atoms_from_the_guest_by_charge_Å": {"+1": [["P", 1.25, -1.25, -1.11], ["P", -1.25, 1.25, -1.11], ["P", 1.19, 1.2, 1.25], ["P", -1.19, -1.2, 1.25], ["B", -2.28, -0.01, -2.2], ["B", 2.28, 0.01, -2.2], ["B", 0.0, -2.29, -2.21], ["B", 0.0, 2.29, -2.21], ["B", 2.28, 2.28, 0.03], ["B", -2.28, -2.28, 0.03], ["B", -2.28, 0.02, 2.33], ["B", 2.28, -0.02, 2.33], ["B", -2.3, 2.3, 0.07], ["B", -0.01, 2.28, 2.33], ["B", 0.01, -2.28, 2.33], ["B", 2.3, -2.31, 0.07]], "0": [["P", 1.21, -1.22, -1.18], ["P", -1.21, 1.22, -1.18], ["P", 1.18, 1.18, 1.27], ["P", -1.17, -1.18, 1.27], ["B", -2.26, -2.26, 0.01], ["B", 2.26, 2.26, 0.01], ["B", -2.29, 0.01, -2.26], ["B", 2.29, -0.01, -2.26], ["B", 0.01, -2.29, -2.26], ["B", -0.01, 2.29, -2.26], ["B", -2.28, 2.29, 0.01], ["B", 2.28, -2.29, 0.01], ["B", -2.28, 0.01, 2.32], ["B", 2.28, -0.01, 2.32], ["B", -0.01, 2.28, 2.32], ["B", 0.01, -2.28, 2.32]], "-1, not settled": [["P", 1.21, 1.22, 1.19], ["P", -1.21, -1.22, 1.19], ["P", 1.2, -1.21, -1.23], ["P", -1.2, 1.21, -1.23], ["B", 0.01, 2.29, 2.27], ["B", -2.29, -0.01, 2.27], ["B", 2.29, 0.01, 2.27], ["B", -0.01, -2.29, 2.27], ["B", -2.28, 2.28, -0.04], ["B", 2.28, -2.28, -0.04], ["B", -2.29, -2.29, -0.02], ["B", 2.29, 2.29, -0.02], ["B", -0.01, 2.28, -2.3], ["B", 0.01, -2.28, -2.3], ["B", -2.28, 0.01, -2.3], ["B", 2.28, -0.01, -2.3]]}}}, "notes": {"on all the methods": ["Charges from +2 to −2 were calculated, in a supercell of 54 atoms whose images lie 9.6 Å apart. There, at one mean-value k-point, away from Γ, VASP relaxed 46 defect structures with PBEsol, and then, with r²SCAN, the best at each charge that the defect held. A relaxation stops, often at its first step in the second functional, once it is predicted to gain under 4 meV more in the first or 8 meV in the second (16 after its first step), and that gain is counted. One that runs out of steps may have up to 50 meV left. The size correction (after Kumagai and Oba) uses a static permittivity of 8.8. Of the structures in PBEsol, 20 began from random distortions, at charges of +2, +1, 0, −1 and −2. Where PBEsol left other forms near the best there, the lowest few were relaxed in r²SCAN too. That stage found no clearly lower state that is counted. At the end the best structure was also tried with the net moment that a hybrid had found in a first pass: 2 μB at 0 and 3 μB at −1. Each was relaxed in r²SCAN in the first supercell and, if it was sound there, in the larger one, which decides. That lowered r²SCAN's own state by 0.16 eV at 0 and 0.32 eV at −1. No such find was supplied at other charges, whose changes in the larger supercell stay as they were.", "An electron that might trap itself beside it wasn't sought.", "Only the nearest neighbours are listed, so longer bonds may be left out.", "Every value leaves out spin–orbit coupling, which in r²SCAN hardly changes the host's gap.", "The host was relaxed with its symmetry kept. On a coarser k-mesh that both codes took, VASP's gap with the supercell's PAW files differs from our DFT code's in HSE06 by −0.009 eV (−0.5%), and in DD-RSH-CAM by +0.012 eV (+0.6%).", "DD-RSH-CAM's share of exact exchange comes from the electronic permittivity in r²SCAN, and wasn't made self-consistent. Fitted to the screening in the random-phase approximation on r²SCAN's bands, its inverse range is 1.42 Å⁻¹.", "The search can still miss a lower structure. In 91 settled defects of a random sample, twelve further random starting structures at each charge that they held lowered the least energy at some Fermi level by over 0.1 eV in 11, in r²SCAN's first supercell. The median of those falls was 0.4 eV (17% of the gap), and the largest 1.9 eV. Counting unstable charges too, 27 of 424 states fell by over 0.1 eV. This record's values include no such further random structures.", "To scale any error here, 0.1 eV is 5.1% of this crystal's gap in HSE06. The tests and other runs of ours that the methods' notes cite mostly used earlier builds of the programs."], "on r²SCAN": ["Aligned by the mean electrostatic potential, HSE06's valence-band top lies 0.38 eV below r²SCAN's, and its conduction-band bottom 0.14 eV above r²SCAN's, whose gap is 1.44 eV with the supercell's settings. Unless it is said below, a deep level stays put while those edges move, so its depth changes by that edge's shift.", "With r²SCAN, VASP also relaxed the states that are stable or nearly so in a larger supercell, of 128 atoms whose images lie 12.8 Å apart, and corrected them likewise. That changed their energies by −0.17 eV at +2, +0.10 eV at +1, +0.12 eV at 0 and −0.22 eV at −1. In that cell they and the perfect crystal were last relaxed with four k-points in place of one, which by itself changed their energies by up to 0.15 eV, except that a state with a trapped or a widely spread carrier kept one, and takes that change from a state without it. The results include those changes, while the structures and the relaxation that follows a capture are the first cell's. Any other charge takes the change of the nearest one that was repeated. Counting from the valence-band top, the first cell alone gave (+1/0) at 0.56 eV; (0/−1) at 1.55 eV. A still larger cell might move (0/−1) and the formation energy by up to as much again, either way.", "At a charge of 0, with two unpaired electrons and 77% of the atoms' spin on one Co, it has 4 P at 2.09 Å, where B had 4 P at 1.96 Å. At a charge of −1, with three unpaired electrons and 74% of the atoms' spin on one Co, it has 4 P at 2.10 Å, where B had 4 P at 1.96 Å. At a charge of +1, with one unpaired electron and 70% of the atoms' spin on one Co, it has 4 P at 2.10 Å, where B had 4 P at 1.96 Å.", "At a charge of −1 the defect can capture a hole from the valence-band top, which frees 1.22 eV. The atoms then move, by 0.7 amu^½ Å in mass-weighted distance, and give 0.12 eV to phonons, so the emission peaks at 1.10 eV. By the forces that set off that motion, the phonons' mean energy is 76 meV, and so the Huang–Rhys factor is 1.5. That makes the band 0.22 eV wide at half its height in the cold, and 0.23 eV at 300 K. The two states' parabolas cross 2.6 eV up, which is the classical barrier to capture without light. Any error in HSE06's gap passes into these energies. Stiff modes rule the phonons' mean energy, so the Huang–Rhys factor is a lower bound. This isn't the light of a transition within Co's own d or f shells, which wasn't calculated. In our tests of an earlier version of this method in GaN, emission peaks were 0.15 to 0.9 eV too low, or 4 to 26% of its gap.", "Where Co has a partly filled d or f shell, its levels are less sure, since r²SCAN misplaces such a shell. The spin isn't settled, since in the first supercell, with one unpaired electron the charge of −1 lies only about 0.01 eV higher than with three.", "The chemical potentials rest on energies at 0 K in r²SCAN, by our DFT code, of the elements, the host and any competing phases, each relaxed within its symmetry and searched for lower magnetic states in small cells. Those phases were picked from lists of known and predicted crystals by earlier calculations and learned potentials' estimates, so one may have been missed. Unmeasured cells that seem to be only the host with a little of the guest weren't counted.", "The formation energy depends only on the difference between the two chemical potentials, and other pairs may give the same."], "on HSE06": ["Our DFT code then relaxed the perfect cell and nine of the defect's structures in HSE06, on the same lattice. The perfect cell's atoms hardly moved. The valence-band top is the perfect cell's highest level, moved by HSE06's step from its k-point to the true top, and the gap of 2.0 eV is HSE06's by our DFT code.", "At each structure's end our DFT code searched for a lower electronic state, with the net spin free. The atoms were held in that search, so it can miss a state that is lower only once they have moved. For the states that count it found none more than 0.03 eV lower.", "With r²SCAN, VASP also relaxed the states that are stable or nearly so in a larger supercell, of 128 atoms whose images lie 12.8 Å apart, and corrected them likewise. That changed their energies by −0.17 eV at +2, +0.10 eV at +1, +0.12 eV at 0 and −0.22 eV at −1. In that cell they and the perfect crystal were last relaxed with four k-points in place of one, which by itself changed their energies by up to 0.15 eV, except that a state with a trapped or a widely spread carrier kept one, and takes that change from a state without it. HSE06 wasn't run in that cell, and its energies at those charges are given the same changes. A still larger cell might move a level by up to as much again, either way. Any other charge takes the change of the nearest one that was repeated.", "As the Fermi level rises through the gap, the defect's charge goes from +1 to 0, then −1. (+1/0) lies 0.27 eV above the valence-band top and 1.69 eV below the conduction-band bottom. (0/−1) lies 0.88 eV above the valence-band top and 1.08 eV below the conduction-band bottom.", "Counting from the valence-band top, the study from r²SCAN's energies, in the same gap, has (+1/0) at 0.58 eV; (0/−1) at 1.22 eV.", "At a charge of 0, with two unpaired electrons and 76% of the atoms' spin on one Co, it has 4 P at 2.12 Å, where B had 4 P at 1.96 Å. At a charge of +1, with one unpaired electron and 77% of the atoms' spin on one Co, it has 4 P at 2.13 Å, where B had 4 P at 1.96 Å. At a charge of −1, with three unpaired electrons and 68% of the atoms' spin on one Co, it has 4 P at 2.12 Å, where B had 4 P at 1.96 Å.", "The defect's own relaxation in HSE06 gained 0.01 eV at +2, 0.03 eV at +1, 0.04 eV at 0, 0.02 eV at −1 and 0.03 eV at −2.", "At a charge of 0 the defect can capture an electron from the conduction-band bottom, which frees 1.08 eV. The atoms then move, by 0.6 amu^½ Å in mass-weighted distance, and give 0.13 eV to phonons, so the emission peaks at 0.95 eV. By the forces that set off that motion, the phonons' mean energy is 77 meV, and so the Huang–Rhys factor is 1.7. That makes the band 0.23 eV wide at half its height in the cold, and 0.25 eV at 300 K. The two states' parabolas cross 1.8 eV up, which is the classical barrier to capture without light. Any error in HSE06's gap passes into these energies. Stiff modes rule the phonons' mean energy, so the Huang–Rhys factor is a lower bound. This isn't the light of a transition within Co's own d or f shells, which wasn't calculated. This hybrid's light, as it's calculated here, wasn't checked against measurement.", "Where Co has a partly filled d or f shell, its levels are less sure, since its starting structures and spins come from semilocal functionals, and a hybrid too can misplace such a shell."], "on DD-RSH-CAM": ["Our DFT code then relaxed the perfect cell and nine of the defect's structures in DD-RSH-CAM, on the same lattice. The perfect cell's atoms hardly moved. The valence-band top is the perfect cell's highest level, moved by DD-RSH-CAM's step from its k-point to the true top, and the gap of 2.0 eV is DD-RSH-CAM's by our DFT code. DD-RSH-CAM's share of exact exchange falls from 100% at short range to 11% at long range, which is the inverse of the crystal's electronic permittivity, and is half way between at 0.3 Å.", "At each structure's end our DFT code searched for a lower electronic state, with the net spin free. The atoms were held in that search, so it can miss a state that is lower only once they have moved. At a charge of +2 it found a state 0.67 eV lower, with a net moment of 2.0 μB, which isn't counted, since a carrier is in a band or a wide orbital there, which gains too much by exchange with itself in so small a cell. At a charge of 0 the state that counts is that search's, with two unpaired electrons, and lies 1.24 eV below the state with no net spin from which the search began, which is part of its gain on relaxing. At a charge of −1 the state that counts is that search's, with three unpaired electrons, and lies 0.86 eV below the state with one unpaired electron from which the search began, which is part of its gain on relaxing.", "With r²SCAN, VASP also relaxed the states that are stable or nearly so in a larger supercell, of 128 atoms whose images lie 12.8 Å apart, and corrected them likewise. That changed their energies by −0.17 eV at +2, +0.10 eV at +1, +0.12 eV at 0 and −0.22 eV at −1. In that cell they and the perfect crystal were last relaxed with four k-points in place of one, which by itself changed their energies by up to 0.15 eV, except that a state with a trapped or a widely spread carrier kept one, and takes that change from a state without it. DD-RSH-CAM wasn't run in that cell, and its energies at those charges are given the same changes. A still larger cell might move a level by up to as much again, either way. Any other charge takes the change of the nearest one that was repeated.", "As the Fermi level rises through the gap, the defect's charge goes from +1 to 0, then −1. (+1/0) lies 0.19 eV above the valence-band top and 1.76 eV below the conduction-band bottom. (0/−1) lies 0.74 eV above the valence-band top and 1.21 eV below the conduction-band bottom.", "Counting from the valence-band top, the study from r²SCAN's energies, in HSE06's gap of 2.0 eV, has (+1/0) at 0.58 eV; (0/−1) at 1.22 eV. That puts (+1/0) 1.38 eV and (0/−1) 0.74 eV below HSE06's conduction-band bottom.", "At a charge of 0, with two unpaired electrons and 82% of the atoms' spin on one Co, it has 4 P at 2.16 Å, where B had 4 P at 1.96 Å. At a charge of +1, with one unpaired electron and 65% of the atoms' spin on one Co, it has 4 P at 2.19 Å, where B had 4 P at 1.96 Å. At a charge of −1, with three unpaired electrons and 82% of the atoms' spin on one Co, it has 4 P at 2.15 Å, where B had 4 P at 1.96 Å.", "The defect's own relaxation in DD-RSH-CAM gained 0.07 eV at +2, 0.36 eV at +1, 1.27 eV at 0, 1.03 eV at −1 and 0.16 eV at −2.", "At a charge of 0 the defect can capture an electron from the conduction-band bottom, which frees 1.21 eV. The atoms then move, by 0.4 amu^½ Å in mass-weighted distance, and give 0.13 eV to phonons, so the emission peaks at 1.08 eV. By the forces that set off that motion, the phonons' mean energy is 82 meV, and so the Huang–Rhys factor is 1.6. That makes the band 0.24 eV wide at half its height in the cold, and 0.25 eV at 300 K. The two states' parabolas cross 2.3 eV up, which is the classical barrier to capture without light. Any error in DD-RSH-CAM's gap passes into these energies. Stiff modes rule the phonons' mean energy, so the Huang–Rhys factor is a lower bound. This isn't the light of a transition within Co's own d or f shells, which wasn't calculated. This hybrid's light, as it's calculated here, wasn't checked against measurement.", "Where Co has a partly filled d or f shell, its levels are less sure, since its starting structures and spins come from semilocal functionals, and a hybrid too can misplace such a shell."]}, "run_times": ["HSE06 single point, with a search for lower states, in our DFT code, 2 runs (54 atoms): 63 to 160 s each on 8 vCPUs (AMD EPYC, Intel Xeon).", "HSE06 relaxation, with a search for lower states, in our DFT code, 10 runs (54 atoms): 27 to 1,017 s each on 8 vCPUs (AMD EPYC, Intel Xeon).", "HSE06 band edges of the host in our DFT code (2 atoms): 10 s on 16 vCPUs (Intel Xeon).", "DD-RSH-CAM single point, with a search for lower states, in our DFT code, 2 runs (54 atoms): 59 to 222 s each on 8 vCPUs (AMD EPYC, Intel Xeon).", "DD-RSH-CAM relaxation, with a search for lower states, in our DFT code, 10 runs (54 atoms): 34 to 2,332 s each on 8 vCPUs (AMD EPYC, Intel Xeon).", "DD-RSH-CAM band edges of the host in our DFT code (2 atoms): 12 s on 16 vCPUs (Intel Xeon).", "HSE06 single point of a reference in our DFT code, 2 runs (2 to 12 atoms): 14 to 239 s each on 8 vCPUs (AMD EPYC).", "r²SCAN single point, with a search for lower states, in our DFT code, 4 runs (54 atoms): 19 to 82 s each on 8 vCPUs (AMD EPYC, Intel Xeon).", "r²SCAN single point of a reference in our DFT code, 2 runs (2 to 12 atoms): 3 to 28 s each on 8 vCPUs (AMD EPYC)."]}